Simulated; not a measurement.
{"formula": "CuInP2Se6", "space_group": "P-31c", "property": "band gap under pressure", "method": {"name": "r²SCAN+rVV10, from cells of slightly less and more volume with the shape and atoms relaxed, at 0 K", "program": "dft", "known_error": "In our tests of r²SCAN on nine mostly stiff crystals without moments, the gap's dE/d ln V was on average 1.0 eV from the measured one and its dE/dP 7 meV per GPa, though a soft crystal's error per GPa can be many times that."}, "notes": ["Its molecules, chains or layers are only weakly bound to one another, so the modulus, and any slope per GPa, is rough.", "The remaining notes are on the crystal's structure and ground state.", "A real form can lie above another if it is made at high pressure or temperature. DFT can also misrank two forms, as r²SCAN puts rutile above anatase, and hcp Co above bcc.", "r²SCAN+rVV10 puts Cu's and Ag's filled d levels too high, so such a compound's gap is typically 0.6 to 1.1 eV too narrow, and can close."], "caution": "Some of these results are doubtful; see the notes after them.", "values": {"gap_slope_with_pressure_meV_per_GPa": -5.0, "gap_slope_with_log_volume_eV": 0.13, "least_direct_gap_slope_with_log_volume_eV": -0.03, "hydrostatic_bulk_modulus_GPa": 26.1}, "structure": {"cell": {"a": 6.369, "c": 13.322}, "sites": [["Cu", "2c", "1/3", "2/3", 0.25], ["In", "2a", 0, 0, 0.25], ["P", "4f", "1/3", "2/3", 0.6657], ["Se", "12i", 0.0064, 0.3474, 0.1225]], "relaxed_in": "r²SCAN+rVV10", "starting_structure": "a calculated one from the Materials Project"}, "ground_state": {"method": "r²SCAN+rVV10", "program": "dft", "energy_above_hull_meV_per_atom": 13, "band_gap_eV": 0.53, "magnetic_order": "none"}, "notes_on_the_results": {"notes": ["With 2% less and more volume (steps of 0.02 in ln V), and the shape and atoms relaxed, the pressure changes by +0.58 and −0.47 GPa, which is a bulk modulus of 26.1 GPa. Each 1% of volume changes a by 0.14% and c by 0.73%.", "The r²SCAN+rVV10 gap changes by −4 meV when squeezed and by +1 meV when stretched, so dE/d ln V is 0.13 eV and dE/dP is −5.0 meV per GPa. The two sides differ, so that slope is rough.", "The least direct gap changes by 0 meV when squeezed and by −2 meV when stretched, so its dE/d ln V is −0.03 eV and its dE/dP is 1.2 meV per GPa. The two sides differ, so that slope is rough.", "A slope of under 1 eV in the volume is within the method's error, so even its sign is unsure.", "The remaining notes are on the crystal's structure and ground state.", "The crystal lies 13 meV per atom above another structure of this formula, one from our own calculations in space group P31c."]}, "run_times": {"this_property": ["r²SCAN+rVV10 relaxation in a fixed cell, 5 runs (20 atoms, 108 k-points): from 13 s (1 step) to 25 s (4 steps) on 16 vCPUs (AMD EPYC), summing to 99 s.", "r²SCAN+rVV10 single point with band energies, 3 runs (20 atoms, 75 k-points, bands at 19 k-points): 9 to 13 s each on 16 vCPUs (AMD EPYC), summing to 32 s.", "Together these used 35 vCPU-minutes."]}}